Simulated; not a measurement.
{"formula": "Ca2BiVO6", "space_group": "Cmc2_1", "property": "point defect", "of": {"defect": "V on Bi's site"}, "method": {"name": "r²SCAN supercell at one k-point, searched from several starting structures in PBEsol, corrected for its size, and set against HSE06's band edges", "program": "VASP 6.6.1, with our DFT code for the band edges and the permittivity, and pydefect 0.10.1 for the correction", "known_error": "This sort of defect wasn't checked systematically, but donors' levels deeper than 0.1 eV were 0.4 eV from measured ones on average, and anion vacancies' 0.6 eV; formation energies were 0.5 eV off for Schottky and Frenkel pairs, nearly all in halides, and a like calculation of neutral oxygen vacancies was 0.8 eV off."}, "notes": ["Charges from +2 to −2 were calculated, in a supercell of 80 atoms whose images lie 10.5 Å apart. There, at one mean-value k-point, away from Γ, VASP relaxed 28 defect structures with PBEsol, and then, with r²SCAN, the best at each charge that the defect held. A relaxation stops, often at its first step in the second functional, once it is predicted to gain under 4 meV more in the first or 8 meV in the second, and that gain is counted. One that runs out of steps may have up to 50 meV left. The size correction (after Kumagai and Oba) uses a static permittivity of 9.9 to 15.7 by axis.", "Only the nearest neighbours are listed, so longer bonds may be left out."], "caution": "Some of these results are doubtful; see the notes after them.", "structure": {"cell": {"a": 8.877, "b": 11.937, "c": 5.545}, "sites": [["Ca", "8b", 0.1965, 0.1064, 0], ["Bi", "4a", 0, 0.4099, 0.0139], ["V", "4a", 0, 0.1836, 0.4523], ["O", "4a", 0, 0.0534, 0.3216], ["O", "4a", 0, 0.1825, 0.7621], ["O", "8b", 0.1525, 0.496, 0.7532], ["O", "8b", 0.1559, 0.2475, 0.3343]], "relaxed_in": "r²SCAN", "starting_structure": "a calculated one from the Materials Project"}, "values": {"stable_charges": null, "transition_levels": null, "formation_energy_with_fermi_level_at_valence_band_top_eV": null, "formation_energy_with_fermi_level_in_mid_gap_eV": null}, "ground_state": {"method": "r²SCAN", "program": "our DFT code", "energy_above_hull_meV_per_atom": 0, "magnetic_order": "none"}, "notes_on_the_results": {"notes": ["The band edges are HSE06's, by our DFT code, 4.2 eV apart. Aligned by the mean electrostatic potential, HSE06's valence-band top lies 0.43 eV below r²SCAN's, and its conduction-band bottom 0.55 eV above r²SCAN's, whose gap is 3.22 eV with the supercell's settings. These values leave out spin–orbit coupling, which hardly changes the ground state's gap. Unless it is said below, a deep level stays put while those edges move, so its depth changes by that edge's shift.", "The defect's levels aren't settled, since at a charge of +2 a run didn't finish or didn't settle.", "The study goes on without counting those runs of the defect, so none of the numbers below is settled. As the Fermi level rises through the gap, the defect's charge goes from +2 to +1, then 0, then −1. (+2/+1) lies 1.46 eV above the valence-band top and 2.75 eV below the conduction-band bottom. (+1/0) lies 2.09 eV above the valence-band top and 2.11 eV below the conduction-band bottom. (0/−1) lies 3.44 eV above the valence-band top and 0.76 eV below the conduction-band bottom.", "At a charge of +2, it has 5 O at 1.76 to 1.99 Å, where Bi had 4 O at 2.20 to 2.23 Å, and lies 0.6 Å off the site, and one O atom has moved 1.2 Å towards the defect's site. At a charge of +1, with one unpaired electron and 88% of the atoms' spin on one V, it has 5 O at 1.86 to 2.01 Å, where Bi had 4 O at 2.20 to 2.23 Å, and lies 0.5 Å off the site, and one O atom has moved 1.1 Å towards the defect's site. At a charge of 0, with two unpaired electrons and 91% of the atoms' spin on one V, it has 4 O at 1.94 Å, where Bi had 4 O at 2.20 to 2.23 Å, and lies 0.4 Å off the site. At a charge of −1, with three unpaired electrons and 84% of the atoms' spin on one V, it has 4 O at 1.95 to 2.05 Å, where Bi had 4 O at 2.20 to 2.23 Å, and lies 0.6 Å off the site.", "Formation energy, not settled: 2.03 eV with the Fermi level in mid-gap (−1.52 eV at the valence-band top and 1.27 eV at the conduction-band bottom), under the conditions of growth that favour the defect most, with chemical potentials, counted from the elements at 0 K, of −3.73 eV for V and 0.00 eV for Bi, in equilibrium with elemental Bi, solid Ca₁₀V₆O₂₅ from the Materials Project and solid Ca₂V₂O₇ from the Materials Project. Under the conditions that favour it least, it costs 2.64 eV more. Where the energy is below zero, the defect would form until it had moved the Fermi level.", "At a charge of +1 the defect can capture an electron from the conduction-band bottom, which frees 2.11 eV. Its luminescence isn't settled, since its levels aren't, so these numbers are only for information. The atoms then move, by 9.2 amu^½ Å in mass-weighted distance, and give 0.91 eV to phonons, so the emission peaks at 1.20 eV. Of that relaxation, 0.30 eV is the correction for the cell's size, mostly for the ions' polarisation beyond it. The motion and its forces are only those within the cell. By the forces that set off that motion, the phonons' mean energy is 58 meV, and so the Huang–Rhys factor is 16. That makes the band 0.54 eV wide at half its height in the cold, and 0.60 eV at 300 K. The two states' parabolas cross 0.40 eV up, which is the classical barrier to capture without light. Any error in HSE06's gap passes into these energies.", "At a charge of +2 at least one starting structure didn't settle, or rearranged the whole cell, and is left out. Where V has a partly filled d or f shell, its levels are less sure, since r²SCAN misplaces such a shell.", "The remaining notes are on the crystal's structure and ground state.", "Without spin–orbit coupling, a wide gap in r²SCAN of an oxide of Bi is typically within about 10% of the measured edge of absorption."]}, "run_times": {"this_property": ["Our DFT code, r²SCAN single point (20 atoms, 36 k-points): 10 s on 4 vCPUs (AMD EPYC 9R45).", "Our DFT code, HSE06 single point with band energies (20 atoms, 36 k-points, bands at 4 k-points): 1.8 min on 16 vCPUs (AMD EPYC).", "Our DFT code, r²SCAN single point with band energies (20 atoms, 64 k-points, bands at 4 k-points): 21 s on 4 vCPUs (Intel Xeon 6975P-C).", "Our DFT code, r²SCAN DFPT Γ-point phonons, permittivity and Born charges with their ground state (20 atoms, 36 k-points, further k-points of its own for the field's response): 6 s on one H100 GPU.", "pydefect, finite-size charge corrections, 26 runs: 2 to 3 s each on 4 vCPUs, summing to 63 s.", "Its runs, timed or not, include those on the perfect crystal, and any on an element, but not those behind its hull of competing phases."]}}